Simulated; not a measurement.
{"title": "F₂ breaking the last Si–Si back bond of (*Si)SiF₃, on Si₀.₅Ge₀.₅(100)-(2×1), with one F on each dimer atom (after 2 F₂), at site 2", "sort": "cleavage of the last back bond", "process": "chemical etching, by neutral molecules or atoms in a vacuum, with no ions, light or solvent", "equation": "(*Si)SiF₃ + F₂(g) → *SiF + SiF₄(g)", "notation": "A star marks an atom that is bound to the rest of the solid, a dot a dangling bond, and (g) one molecule or atom in the gas.", "surface": "Si₀.₅Ge₀.₅(100)-(2×1), with one F on each dimer atom. It was made from the H-ended face, with F in place of each H. The surface had already been through (*Ge)(*GeF)(*Si)SiF + F₂(g) → (*Ge)(*Si)SiF₂ + *GeF₂. Then came (*Ge)(*Si)SiF₂ + F₂(g) → (*Si)SiF₃ + *GeF. Each earlier step gave the lowest such product that a search found, whatever its barrier.", "molecules": ["F₂, fluorine"], "series": [{"series": "A molecule breaks one of a surface atom's bonds (the proton's relay: none; the surface: Si₀.₅Ge₀.₅(100)-(2×1), with one F on each dimer atom; the site: 2; the bond: to *Si (a back bond); the atom's end groups: F₃; the atom's bonds to the solid: 1; the earlier steps: 2 × F₂)", "what_changes": "the etchant", "here": "F₂"}, {"series": "A molecule breaks one of a surface atom's bonds (the etchant: F₂; the proton's relay: none; the atom's end groups: F₃; the atom's bonds to the solid: 1; the earlier steps: 2 × F₂; the kind of bond: one to the solid)", "what_changes": "the surface and its site", "here": "Si₀.₅Ge₀.₅(100)-(2×1), with one F on each dimer atom; site 2; (*Si)SiF₃; bond to *Si (a back bond)"}, {"series": "A molecule breaks one of a surface atom's bonds (the etchant: F₂; the proton's relay: none; the surface: Si₀.₅Ge₀.₅(100)-(2×1), with one F on each dimer atom; the site: 2; the atom's end groups at first: F; the kind of bond: one to the solid; the earlier steps' gas: F₂)", "what_changes": "the number of earlier steps on that atom, and where an atom has unlike bonds the one that breaks", "here": "2, (*Si)SiF₃, bond to *Si (a back bond)"}, {"series": "A molecule breaks one of a surface atom's bonds (the etchant: X₂; the proton's relay: none; the surface: Si₀.₅Ge₀.₅(100)-(2×1), with one X on each dimer atom; the site: atom 49, (*Si)SiX₃; the bond: to *Si (a back bond); the atom's end groups: X₃; the atom's bonds to the solid: 1; the earlier steps: 2 × X₂)", "what_changes": "the halogen X", "here": "F"}], "method": {"slab": "The slab was cut from the bulk crystal, with 7 atomic layers and an H-capped back. The lowest 2 layers and their H are held. For this record DFT relaxed all but the 32 held atoms of the slab's 84 (Ge₂₈Si₂₈H₁₆F₁₂), in a periodic cell of 11.07 by 11.07 Å at 90° (1.22 nm²) that is 25 Å high.", "dft": "Plane-wave PAW DFT, with a cutoff of 570 eV (around which the plane waves fade out), a 2×2 mesh of k-points shifted from Γ by 0.5 and 0.5 of a step, Gaussian smearing of 0.01 eV and a dipole correction. Each gas is one molecule in a box, at the same cutoff. Structures were converged on r²SCAN+rVV10's own forces, to 0.03 eV/Å unless a doubt says otherwise, by our optimiser, in which a learned potential only chooses the next point. Each energy is then a single point with a search for lower electronic states, magnetic ones included. The values in HSE06-D3(BJ), rev-vdW-DF2, RPBE and ωB97M-V are such single points on r²SCAN+rVV10's structures, and not those methods' own minima or saddles. RPBE has no dispersion term, so can put a state that dispersion binds, as it does a large adsorbed molecule, far too high.", "search": "Paths were searched with the potential PET-MAD (PET-MAD-S 1.6, learned from r²SCAN without spin), with D3(BJ) added. From 1 choice of reacting atoms it relaxed 112 poses with the bonds half made, tried to climb from 20 of them to saddles, and drove the bonds from 26 other starts, and found 1 path. One of the lowest paths was then tried in DFT. A path, or another reaction altogether, may exist. Beside those counts, a second search from 40 new starts, with another learned potential, offered DFT no further path. Paths that begin after some other reaction were refused. That was so for 8 of the first search's tries, so another reaction may come first. The lowest product was also sought by a second search, from new starts. In a further try DFT led the etchant to the bond along 1 open line, which PET-MAD had helped to choose. On a line, one of the etchant's atoms was held near points 0.2 Å apart while the rest relaxed roughly, and was then let go. Saddles were sought freely from the humps of any line that ended as asked. Of 1 start, none gave the step's new bonds with no other change, and 1 took the etchant to another atom or bond. The adsorbed complex was relaxed from a minimum that this try or an earlier search had met.", "zero_point_terms": "They are harmonic, from the vibrations of 13 atoms at and around the reacting bonds, with all the others held.", "warnings": "The optimiser's points go through the program's interface for dynamics, which can warn of a trajectory's energy whenever the search jumps to an unrelated structure. A real change of electronic state at a given structure shows against its single point, and is then listed as a doubt."}, "known_errors": ["Where 17 saddles from the same search were set against experiments, mostly for small molecules on silicon and metals, r²SCAN+rVV10's energy from the gas was off by 0.38 eV on average (70% of their mean size), and too low in 16. Against seven measured activation energies of eliminations from silanes, halodisilanes and germanes in the gas, r²SCAN+rVV10 with zero-point terms was off by 0.18 eV on average (8%), and missed our mark on the changes between like reactions (0.28 eV off, or about 100% of their mean size). On those molecules ωB97M-V (7%) and CCSD(T) (5%) met our marks. The highest step of one atom's removal didn't predict the measured activation energies of eight whole etches of Si and SiO₂, and missed our mark. Three of those, all by halogens or their atoms, had a stage for which no path to a stable product was found, and the other five were off by 0.8 eV on average (about 80%).", "In a random 44 steps with a whole barrier, a harder search from another seed moved that by a mean 0.04 eV (3%), and lowered no highest saddle by over 0.05 eV, but in two it found only a barrier 0.3 or 0.5 eV (5 or 48%) higher. Of eight with a partial or stray path, it lowered one by 1.05 eV (75% of those barriers' mean). Of 11 with no barrier, it gave a saddle in one. ", "Energies are electronic ones, extrapolated to no smearing, with no zero-point, thermal or entropy terms and no spin–orbit coupling. They hold for this slab and coverage, and the slab's size wasn't varied for this case.", "A surface that earlier steps prepared may not be in its lowest form. ", "The earlier steps leave the group in a pit, where its neighbours' new atoms can press on it, and its leaving relieves that strain. "], "doubts": ["In this step both of the molecule's halves form new bonds. A step in which one atom is taken and the rest escapes as a radical wasn't searched, and may be easier.", "The alloy is one random arrangement, with each layer half Ge and every dimer Si–Ge, whereas Ge gathers at a real face."], "reacting_bonds": {"mechanism_searched": "The reacting Si atom gains F, and the Si atom from which it parts gains F.", "where_the_product's_search_began": "directly", "bonds_to_form": ["Si49–F85", "Si42–F86"], "bonds_to_break": ["F85–F86", "Si49–Si42"]}, "outcome": "No path for this step was found, so the barrier is unknown. The search ended thus: “The etchant had already reacted where the path began.” The product is the lowest that a separate search with the potential found, relaxed by DFT.", "values": [{"quantity": "barrier", "definition": "No path was found.", "eV": null}, {"quantity": "adsorption energy", "definition": "The energy of the adsorbed complex less that of the reactants apart. It's negative where the gas binds, before it reacts. Only places near the reacting sites were searched.", "eV": {"r²SCAN+rVV10": -0.23, "HSE06-D3(BJ)": -0.04, "rev-vdW-DF2": -0.14, "RPBE": 0.19, "ωB97M-V": -0.15}, "agreement": "The slab's 4 methods with dispersion agree on the sign, and span 0.19 eV, or 83% of r²SCAN+rVV10's value. RPBE, without dispersion, has the opposite sign to r²SCAN+rVV10.", "zero_point_term_to_add_eV": {"r²SCAN+rVV10": 0.03}}, {"quantity": "reaction energy", "definition": "The energy of the products apart less that of the reactants apart. It's negative where the step releases energy.", "eV": {"r²SCAN+rVV10": -7.65, "HSE06-D3(BJ)": -7.54, "rev-vdW-DF2": -7.39, "RPBE": -7.82, "ωB97M-V": -7.66}, "agreement": "The slab's 4 methods with dispersion agree on the sign, and span 0.27 eV, or 4% of r²SCAN+rVV10's value. RPBE, without dispersion, has the same sign as r²SCAN+rVV10.", "zero_point_term_to_add_eV": {"r²SCAN+rVV10": 0.06}}], "states": {"about": "All of these are r²SCAN+rVV10's, unless a key names another method. An atom's number is its place in the cell, and a bonded neighbour is any atom within about 1.3 times the sum of the covalent radii, which at a saddle can be a mere contact. Energies count from the surface before the step, with any arriving gas far away. Bader's charges are left out where their basins were doubtful, and on a slab with covalent bonds between like atoms, where their signs can mislead. Löwdin's are on another scale, and are too positive by the electrons that their orbitals miss, as their mean shows. A slab's gap and edges are those of the whole thin slab at its k-points, surface states and underside included, so they aren't the material's own. Those points omit Γ, so they can overstate even the slab's gap, and serve only to compare states. Where a molecule has no bound empty level, its LUMO is a state of its box. The dipole is the whole cell's, and is positive where its positive end is on top.", "in_order": [{"state": "the surface before the step", "is": "a minimum", "lengths_Å": {"Si49–Si42": 2.34}, "bonded_neighbours_Å": {"Si42": "Si49 2.34, Si34 2.36, Si37 2.38, Ge50 2.40", "Si49": "F83 1.56, F81 1.59, F73 1.60, Si42 2.34"}, "loewdin_charges_e": {"Si42": -0.07, "Si49": 1.72, "mean of all atoms": 0.04}, "gap_eV": {"r²SCAN+rVV10": 1.65, "HSE06-D3(BJ)": 2.07}, "band_edges_from_the_vacuum_eV": {"r²SCAN+rVV10": {"highest_filled": -7.17, "lowest_empty": -5.52}, "HSE06-D3(BJ)": {"highest_filled": -7.53, "lowest_empty": -5.46}}, "dipole_e_Å": -1.48}, {"state": "the arriving gas", "is": "a molecule of F₂", "lengths_Å": {"F85–F86": 1.4}, "bonded_neighbours_Å": {"F85": "F86 1.40", "F86": "F85 1.40"}, "loewdin_charges_e": {"F85": 0.02, "F86": 0.02, "mean of all atoms": 0.02}, "homo_lumo_gap_eV": {"r²SCAN+rVV10": 4.73, "HSE06-D3(BJ)": 7.19}}, {"state": "the adsorbed complex", "is": "a minimum off the path, the lowest that was found with the gas whole, which may lie at another site", "energy_eV": -0.23, "lengths_Å": {"F85–F86": 1.41, "F85–F74": 2.42, "F86–Ge52": 3.07}, "bonded_neighbours_Å": {"Ge52": "F82 1.72, F76 1.77, Ge45 2.42, Ge44 2.42", "F74": "Ge50 1.75", "F85": "F86 1.41", "F86": "F85 1.41"}, "loewdin_charges_e": {"Ge52": 1.09, "F74": -0.45, "F85": 0.02, "F86": 0.01, "mean of all atoms": 0.04}, "gap_eV": {"r²SCAN+rVV10": 1.31, "HSE06-D3(BJ)": 2.07}, "dipole_e_Å": -1.45}, {"state": "the surface after the step", "is": "a minimum", "lengths_Å": {"Si42–F86": 1.61}, "bonded_neighbours_Å": {"Si42": "F86 1.61, Si37 2.34, Si34 2.38, Ge50 2.39", "F86": "Si42 1.61"}, "loewdin_charges_e": {"Si42": 0.68, "F86": -0.46, "mean of all atoms": 0.04}, "gap_eV": {"r²SCAN+rVV10": 1.65, "HSE06-D3(BJ)": 2.07}, "band_edges_from_the_vacuum_eV": {"r²SCAN+rVV10": {"highest_filled": -7.18, "lowest_empty": -5.53}, "HSE06-D3(BJ)": {"highest_filled": -7.53, "lowest_empty": -5.46}}, "dipole_e_Å": -1.48}, {"state": "the leaving gas", "is": "a molecule of SiF₄", "lengths_Å": {"Si49–F85": 1.56}, "bonded_neighbours_Å": {"Si49": "F83 1.56, F85 1.56, F81 1.56, F73 1.56", "F85": "Si49 1.56"}, "loewdin_charges_e": {"Si49": 2.19, "F85": -0.47, "mean of all atoms": 0.06}, "homo_lumo_gap_eV": {"r²SCAN+rVV10": 10.51, "HSE06-D3(BJ)": 11.53}}]}, "structures": {"about": "Positions in Å of the reacting groups and the atoms that hold them, with the vacuum along +z. The minima and saddles are r²SCAN+rVV10's. The slab is periodic in its plane, so two bonded atoms may be printed a cell apart.", "the surface before the step": "Si34 5.58 8.38 12.58; Si37 8.18 5.51 12.48; Si42 6.97 7.00 13.89; Si49 5.62 6.71 15.78; Ge50 8.88 7.86 15.07; F73 4.08 6.39 15.52; F81 5.56 8.24 16.23; F83 6.16 5.88 16.99", "the surface after the step": "Si34 5.54 8.27 12.62; Si37 8.34 5.55 12.32; Si42 7.07 6.86 13.78; Ge50 8.82 7.79 15.10; F86 6.39 5.71 14.67"}, "run_times": ["r²SCAN+rVV10 relaxation, with the learned potential PET-MAD choosing the steps, 19 runs (80 to 86 atoms): 42 to 445 s each on 16 vCPUs (AMD EPYC, Intel Xeon, Intel Xeon 6975P-C).", "r²SCAN+rVV10 single point, with a search for lower electronic states, 22 runs (80 to 86 atoms): 64 to 391 s each on 16 vCPUs (AMD EPYC, AMD EPYC 9755, Intel Xeon, Intel Xeon Platinum 8488C).", "search for the lowest product with the learned potential PET-MAD and D3(BJ), 3 runs (82 to 86 atoms): 113 to 338 s each on 16 vCPUs (AMD EPYC, Intel Xeon).", "r²SCAN+rVV10 relaxation of a molecule in the DFT code, with the learned potential PET-MAD choosing the steps, 3 runs (2 to 5 atoms): 16 to 90 s each on 8 vCPUs (AMD EPYC, Intel Xeon).", "r²SCAN+rVV10 single point of a molecule in the DFT code, with a search for lower electronic states, 3 runs (2 to 5 atoms): 18 to 38 s each on 8 vCPUs (AMD EPYC, Intel Xeon).", "relaxations with the learned potential PET-MAD and D3(BJ) (84 atoms): 190 s on 8 vCPUs (AMD EPYC).", "search for the step's paths with the learned potential PET-MAD and D3(BJ), 2 runs (86 atoms): 1,637 to 4,781 s each on 16 vCPUs (AMD EPYC, Intel Xeon).", "starts for a second search with the learned potential PET-MAD and D3(BJ), 2 runs (86 atoms): 220 to 424 s each on 8 vCPUs (AMD EPYC).", "searches for saddles and their ends with a learned potential, and not DFT, 2 runs (86 atoms): 49 to 190 s each on one shared H100.", "r²SCAN+rVV10 search for saddles and their ends in the DFT code, with the learned potential PET-MAD choosing the steps, 2 runs (86 atoms): 4,660 to 6,910 s each on 16 vCPUs (AMD EPYC 9755, Intel Xeon).", "first guesses at the step's saddles with the learned potential PET-MAD and D3(BJ) (86 atoms): 239 s on 16 vCPUs (Intel Xeon).", "relaxations with a learned potential, and not DFT (81 atoms): 12 s on one shared H100.", "checks of the proposed structures with the learned potential PET-MAD and D3(BJ) (86 atoms): 40 s on 8 vCPUs (AMD EPYC).", "rev-vdW-DF2 single point of a molecule in the DFT code, with a search for lower electronic states, 2 runs (2 to 5 atoms): 8 to 17 s each on 8 vCPUs (AMD EPYC).", "RPBE single point of a molecule in the DFT code, with a search for lower electronic states, 2 runs (2 to 5 atoms): 5 to 10 s each on 8 vCPUs (AMD EPYC).", "HSE06-D3(BJ) single point of a molecule in the DFT code, with a search for lower electronic states, 2 runs (2 to 5 atoms): 14 to 16 s each on 8 vCPUs (AMD EPYC).", "ωB97M-V single point of a molecule in the DFT code, with a search for lower electronic states, 2 runs (2 to 5 atoms): 33 to 40 s each on 8 vCPUs (AMD EPYC).", "rev-vdW-DF2 single point, with a search for lower electronic states, 4 runs (81 to 86 atoms): 55 to 193 s each on 16 vCPUs (AMD EPYC, Intel Xeon).", "RPBE single point, with a search for lower electronic states, 4 runs (81 to 86 atoms): 59 to 108 s each on 16 vCPUs (AMD EPYC, Intel Xeon).", "HSE06-D3(BJ) single point, with a search for lower electronic states (84 atoms): 20 s on one H200.", "ωB97M-V single point, with a search for lower electronic states, 2 runs (81 to 84 atoms): 2,124 to 3,060 s each on 16 vCPUs (AMD EPYC, Intel Xeon).", "HSE06-D3(BJ) single point, with a search for lower electronic states (81 atoms): 1,701 s on 16 vCPUs (Intel Xeon).", "r²SCAN+rVV10 force constants by finite differences in the DFT code, 8 runs (81 to 86 atoms): 1,100 to 2,243 s each on 16 vCPUs (AMD EPYC 9755, Intel Xeon 6975P-C, Intel Xeon Platinum 8488C).", "r²SCAN+rVV10 force constants by finite differences in the DFT code, 2 runs (2 to 5 atoms): 20 to 86 s each on 8 vCPUs (AMD EPYC).", "HSE06-D3(BJ) single point, with a search for lower electronic states, 2 runs (86 atoms): 22 to 24 s each on one H100.", "ωB97M-V single point, with a search for lower electronic states, 2 runs (86 atoms): 62 to 66 s each on one H100.", "rev-vdW-DF2 single points on 3 structures in the DFT code, with a search for lower electronic states (86 atoms): 237 s on 16 vCPUs (AMD EPYC).", "RPBE single points on 3 structures in the DFT code, with a search for lower electronic states (86 atoms): 400 s on 16 vCPUs (Intel Xeon).", "HSE06-D3(BJ) single points on 3 structures in the DFT code, with a search for lower electronic states (86 atoms): 3,838 s on 16 vCPUs (AMD EPYC 9755).", "search for open lines to the bond with the learned potential PET-MAD and D3(BJ) (86 atoms): 540 s on 16 vCPUs (Intel Xeon).", "r²SCAN+rVV10 search for a direct attack in the DFT code, with the learned potential PET-MAD choosing the steps (86 atoms): 1,808 s on 16 vCPUs (Intel Xeon)."]}